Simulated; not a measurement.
{"formula": "Eu11Zn6As12", "space_group": "C2/m", "property": "Bader charges", "method": {"name": "r²SCAN+rVV10, with Bader's analysis of the density", "program": "our DFT code", "known_error": "In our tests on over 100 crystals, our DFT code's and VASP's mean charges of an element differed by 0.01 e in the median, and by about 0.3 e at most, in perchlorates, where our DFT code's match a calculation with all the electrons."}, "notes": ["Sites are numbered by element in the order of the structure's list, and are given only where an element's atoms differ by 0.05 e or more.", "A Bader charge is not an oxidation state: in a salt it's usually smaller, and in an alloy it also counts how the atoms share the space.", "Our own script averages the atoms' charges, and gives any maximum of the density on a bond between two like atoms of a non-metal or metalloid to those atoms.", "Electrons between the atoms, as in an electride, count as an atom's unless the density has a maximum there.", "The remaining notes are on the crystal's structure and ground state.", "r²SCAN can make the volume of a compound of divalent Eu 5% too small."], "caution": "The crystal's structure or ground state is in some doubt; see the notes after the results.", "values": {"mean_charges_e": {"Eu": 1.33, "Zn": 0.31, "As": -1.38}, "charges_of_unlike_sites_e": {"Eu1": 1.35, "Eu2": 1.31, "Eu3": 1.33, "Eu4": 1.37, "Eu5": 1.35, "Eu6": 1.31, "Zn1": 0.24, "Zn2": 0.35, "Zn3": 0.35, "As1": -1.32, "As2": -1.33, "As3": -1.61, "As4": -1.39, "As5": -1.46, "As6": -1.16}, "mean_basin_volumes_Å3": {"Eu": 20.4, "Zn": 16.0, "As": 31.0}}, "structure": {"cell": {"a": 29.989, "b": 4.27, "c": 11.521, "beta": 110.18}, "sites": [["Eu", "2a", 0, 0, 0], ["Eu", "4i", 0.0171, 0, 0.6761], ["Eu", "4i", 0.1133, 0, 0.5135], ["Eu", "4i", 0.1258, 0, 0.0205], ["Eu", "4i", 0.198, 0, 0.3475], ["Eu", "4i", 0.2814, 0, 0.1374], ["Zn", "4i", 0.2211, 0, 0.6657], ["Zn", "4i", 0.4004, 0, 0.2497], ["Zn", "4i", 0.4524, 0, 0.7575], ["As", "4i", 0.0864, 0, 0.2376], ["As", "4i", 0.1457, 0, 0.7857], ["As", "4i", 0.2938, 0, 0.8561], ["As", "4i", 0.3067, 0, 0.456], ["As", "4i", 0.4547, 0, 0.1203], ["As", "4i", 0.4565, 0, 0.491]], "relaxed_in": "r²SCAN+rVV10", "starting_structure": "a measured one from the Crystallography Open Database"}, "ground_state": {"method": "r²SCAN+rVV10", "program": "our DFT code", "energy_above_hull_meV_per_atom": 0, "magnetic_order": "ferromagnetic"}, "notes_on_the_results": {"notes": ["The remaining notes are on the crystal's structure and ground state.", "r²SCAN puts europium's filled 4f states too high, which often closes a gap, and then makes its magnetic order unreliable. In that functional the crystal's electrons nearly fill whole bands, so the real one may well be a semiconductor.", "r²SCAN+rVV10 can choose the wrong magnetic order in a metal."]}, "run_times": {"this_property": ["Our DFT code, r²SCAN+rVV10 single point with Bader charges (29 atoms, 192 k-points, spin-polarised): 12 min on 16 vCPUs (AMD EPYC)."]}}